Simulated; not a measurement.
{"formula": "Ba4InTaO8", "space_group": "Cmmm", "property": "orbital make-up of the electronic states", "method": {"name": "r²SCAN, with Löwdin's projections of the states", "program": "our DFT code", "known_error": "In our tests on 61 crystals, our DFT code and VASP agreed within 0.05 eV on a centre and 1 point on a share nine times in ten, but another choice of orbitals often changes a share by 10 to 60% of itself, and typically moves a centre by 0.1 eV, or by 0.3 for an early metal's d and 0.7 for a metal's p."}, "notes": ["Our DFT code projects the states on free atoms' orbitals, made orthogonal by Löwdin's method, and our own script averages over energy, so counts and shares are approximate.", "A shell's centre is the mean energy of the middle 80% of its filled states, over all its element's atoms, and its marks are the means around their 10% and 90% points. Its count includes its share of the bonds, so a formally empty shell has one too.", "What a shell has below the lowest energy that is counted, as in the 2s bands of N, O and F, is left out, so its count can be short.", "Energies are from the valence-band top, and states are counted down to −12 eV, or −17 for Ba 5p and In 5s. A shell may have gaps between its marks, so its centre is a mean and needn't be a level. Weight in a distant band can pull a mark far out, and the centre too.", "The shares of the highest filled and the lowest empty state are means over any states that are degenerate with them. Those within 0.3 eV can differ, since a flatter band nearby can outweigh that state.", "The rest of the states lies in shells that aren't named, such as most elements' outer s, or in no orbital, as between the atoms. Most metals' empty p shells aren't projected on, so their neighbours' counts and shares take in part of that weight.", "The empty d shell of Ba is projected on for the shares, and not for the counts.", "The d shell of Ba is wide enough to take in part of the neighbours' states, so its weight in the filled states can be too high.", "These states are calculated without spin–orbit coupling, which would split Ba 5p, In 5p and Ta 5d.", "The remaining notes are on the crystal's structure and ground state.", "In a wide-gap oxide of Ti, V, Nb, Ta, Mo or W, the gap in r²SCAN is typically 0 to 15% below the measured edge of absorption, by our tests."], "structure": {"cell": {"a": 5.885, "b": 13.358, "c": 5.899}, "sites": [["Ba", "4i", 0, 0.3533, 0], ["Ba", "4j", 0, 0.1458, 0.5], ["In", "2a", 0, 0, 0], ["Ta", "2c", 0.5, 0, 0.5], ["O", "4i", 0, 0.1609, 0], ["O", "4j", 0, 0.3485, 0.5], ["O", "8o", 0.2612, 0, 0.2639]], "relaxed_in": "r²SCAN", "starting_structure": "a calculated one, made by putting other elements into a structure from the Materials Project or the Crystallography Open Database and relaxing it with the learned potential PET-OMat"}, "values": {"filled_shells": {"Ba 5p": {"electrons_per_atom": 5.9, "centre_eV": -10.72, "lower_mark_eV": -11.1, "upper_mark_eV": -9.9}, "In 5s": {"electrons_per_atom": 0.6, "centre_eV": -4.97, "lower_mark_eV": -10.1, "upper_mark_eV": -2.1}, "In 5p": {"electrons_per_atom": 0.7, "centre_eV": -3.07, "lower_mark_eV": -7.2, "upper_mark_eV": -1.1}, "Ta 5d": {"electrons_per_atom": 2.4, "centre_eV": -3.35, "lower_mark_eV": -5.4, "upper_mark_eV": -2.5}, "O 2p": {"electrons_per_atom": 5.2, "centre_eV": -1.57, "lower_mark_eV": -3.9, "upper_mark_eV": -0.3}}, "shares_within_0.3_eV_of_the_valence_band_top_percent": {"O 2p": 91, "Ba 5d": 4, "the rest": 5}, "shares_within_0.3_eV_of_the_conduction_band_bottom_percent": {"Ba 5d": 68, "Ta 5d": 21, "O 2p": 7, "the rest": 4}, "shares_of_the_highest_filled_state_percent": {"O 2p": 91, "Ba 5d": 3, "the rest": 6}, "shares_of_the_lowest_empty_state_percent": {"Ba 5d": 94, "the rest": 6}}, "ground_state": {"method": "r²SCAN", "program": "our DFT code", "energy_above_hull_meV_per_atom": 0, "magnetic_order": "none"}, "notes_on_the_results": {"notes": ["The highest energy at which Ba 5p holds most of the states is −10.27 eV, and the next band begins 4.55 eV above that."]}, "run_times": {"this_property": ["Our DFT code, r²SCAN single point with density of states, 2 runs (14 atoms, 5×5×5 k-mesh, 1,210-point k-mesh for the density of states): 23 to 25 s each on 16 vCPUs (AMD EPYC).", "Of these, the runs added for the analysis of the shells (methods run: r²SCAN) used 6.1 vCPU-minutes.", "Of these, the runs added for the analysis of the band edges (methods run: r²SCAN) used 6.7 vCPU-minutes.", "A calculation may also rest on runs that weren't added for it."]}}